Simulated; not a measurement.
{"film": "amorphous Ga₂O₃", "defect": "one added H", "series": "Added H atoms in amorphous Ga₂O₃, from site to site", "method": "Plane-wave PAW DFT in our DFT code, at the one k-point (¼, ¼, ¼) and at the film's own fixed lattice. r²SCAN found the structures, with the middle of a smooth cutoff at 330 eV in the searches and then at 540 eV. HSE06, DD-PBE0 and HISS are single points at those structures, at 510 eV. DD-PBE0 has 1/ε∞ = 0.307 of exact exchange, by the film's calculated ε∞, and HISS is a double range-separated hybrid. An even number of electrons was relaxed without spin, and then tested for a lower magnetic state in r²SCAN, but in the hybrids only at saddles with a narrow gap. \"HSE06, relaxed\" is no single point, but has each structure converged again in HSE06. At each charge DFT relaxed starting structures about the site, and for a full shell that stayed there a learned potential proposed more. The lowest form at the site was taken, which needn't be the lowest in the cell. Where hops were searched, it then settled, step by step, into any lower minimum that it reaches with its electrons kept, either over less than 0.2 eV or, if that minimum is no hop away, by a way no higher than its lowest hop. Values are for the settled form unless they say otherwise. H was searched throughout one sphere, of radius 3.5 Å about an O, so its forms lie at different places. At +1 it's a hydroxyl. At −1 it was searched as H⁻ on metal, and separately as a hydroxyl beside two electrons that metals trap within 4.2 Å of the H, and a level takes the lower of those in each method unless it says otherwise. That second search mostly began by drawing two metals together as the O between them made way. It had no learned potential, hops or settling, so how fast its form arises is unknown, and charge 0 wasn't started from it. A hop moves an O or H by over 1.5 Å to another site, or changes what an H is bonded to. It keeps any trapped electrons at every minimum and saddle on its way, and in r²SCAN has a barrier back of at least 0.15 eV. Its barrier is r²SCAN's highest saddle over the start, with no zero-point energy or correction for images. Where it has several, those within 0.1 eV of that one were tested too, and some lower ones, as where its prefactor is large. Its rate adds the waiting time over any of them that lengthens the wait by a quarter or more in some method. An untested one may still be the slowest. A rate is along that one way, and counts no time in any minimum but the start. A hop's end may fall further. A single hop may be undone, so these aren't the activation energies of diffusion. Climbing-image nudged elastic bands (NEBs) ran towards the likeliest neighbouring minima. A saddle was sought at each hump, and any that converged was relaxed down both sides, until saddles, or NEBs with no hump, joined the two ends, or a few rounds had run. The lowest hops found are given, with each sort of end in turn. Rates are from harmonic transition-state theory with quantum modes and no thermal expansion, times Skodje and Truhlar's tunnelling factor for a parabolic barrier. A prefactor is one saddle's rate divided by exp(−barrier/kT), so it includes the zero-point energy, which the barrier leaves out. Every method's rate has r²SCAN's prefactor, in which any other mode within 15 cm⁻¹ of zero counts as 15. The modes are the whole cell's, at the lower cutoff. Structures and charges are r²SCAN's. In, Ga and Zn count as bonded to O within 2.65, 2.35 and 2.5 Å, and to H within 2.45, 2.2 and 2.25. A bond to O is broken or made if it passes that by 0.15 Å on both sides. Coordinates are in Å from the O, the vacant site, the H or the middle of two H.", "film's_making": "The film is modelled by 8 cubic, periodic and stoichiometric cells of 180 atoms, with no surface and no hydrogen of their own. A learned potential cooled each from a melt, at 10 K/ps from 1,900 to 700 K, at no pressure. r²SCAN relaxed the cells to zero pressure, though a cube keeps a shear stress of about 1 GPa, and aged them: it put a vacancy (neutral, and +2) or a proton at each O, or a hydride beside each metal atom, relaxed, undid that and relaxed again, and kept any form that was over 0.04 eV lower with no O–O or metal–metal bond. A wider search can still find lower ones. A sputtered or ALD film isn't made so, and its structure may differ.", "known_errors": "At 34 sites r²SCAN's search was repeated with twice the effort and another seed. Of their 50 lowest barriers, 37 stayed within 0.05 eV. The rest moved by a median of 24%, and three several-fold, mostly as the defect began in another form. At the full cutoff and with opposite finite differences, 12 hops' r²SCAN prefactors moved by 0.08 of a decade (root mean square; 20%), but the harmonic approximation itself wasn't tested. Converged again in cells eight times as large, in r²SCAN at the lower cutoff, 61 barriers moved by 0.10 eV (root mean square; 12% of their mean), and most where the defect rearranges the film widely. Nine more had saddles whose filled level lay over r²SCAN's conduction edge or within 0.3 eV of it, and at least four of those ionised. Even with their electrons kept at the defect, the nine fell by 25% on average (17% in HSE06 at those structures), and two by over 75%. At the same structures, 31 r²SCAN barriers differed in VASP by 0.05 eV (root mean square; 6%). Against the RPA at the same structures, 36 barriers of defects with H were on average 12% lower in r²SCAN, and 7 to 8% in HSE06 and DD-PBE0, while HISS's scattered by 12%. For 24 of bare vacancies, the root mean square difference was 5% in HSE06 and DD-PBE0, 10% in r²SCAN and 14% in HISS. ", "lab_check": "We found no measurement of single hops in a film, or of H⁻'s, so only H⁺'s long-range diffusion was tested. For H⁺ in crystalline In₂O₃, HSE06's diffusivity at 450 °C was 6 times the measured one, within our bar of 30 times, but its activation energy was 44% (0.21 eV) too high, which misses our bar of 25%. In amorphous InGaZnO₄, HSE06's diffusivity (a geometric mean of eight cells) was off from four measured ones by a factor of 12 (from the logarithms' root mean square), within the bar of 30, being about 12 times too low at 100 °C and 19 times too high at 400. Its activation energy was 54% (0.44 eV) over the slope through those four, which misses the bar of 25%, and the other methods' were 46 to 68% over. The search was widened after the first comparison, in which HSE06 had a factor of 14 and 61%. The four are from one study, by way of a later paper's figure, of films rich in H whose ratio we took to be 1:1:1, and don't lie on one line: deuterium's slope up to 200 °C is 0.89 eV, and H's from 300 °C is 1.29. In crystalline ZnO, where we set no bar as measured slopes disagree, HSE06's diffusivity at 300 °C was about 85 times two measured ones, which traps may lower. Models of films' anneals and transistors' drift that were built on like calculations have missed their tests against measurements.", "cell": {"atoms": "Ga72 O108", "side_Å": 12.82, "film's_density_g/cm³": 5.26}, "site": "cell 4, site 168, an O that was chosen at random, apart from its cell's others", "charges": [{"charge": "+1", "start": {"hydrogen_is": "a hydroxyl", "hydrogen": [{"nearest_O_Å": 0.969, "next_O_Å": 2.17, "between_those_O_Å": 2.97, "nearest_O's_metals": "Ga at 1.90 Å (5 O), Ga at 2.01 Å (6 O)", "Bader_charge_e": 0.59}]}, "search": "16 relaxations at neighbouring places, 33 NEBs and 32 saddles", "hops": [{"hop": "the proton moves to another O", "saddles_on_the_way": 2, "H_moves_Å": [2.57], "film's_change": {"furthest_move": "O by 0.48 Å", "bonds_made": "1 Ga–O"}, "saddle": {"its_unstable_mode_moves_most": "H", "hydrogen": [{"nearest_O_Å": 0.984, "next_O_Å": 1.91, "between_those_O_Å": 2.6, "nearest_O's_metals": "Ga at 1.91 Å (4 O), Ga at 2.08 Å (5 O)", "Bader_charge_e": 0.62}], "atoms_within_3.5_Å_of_the_moving_H_xyz": "H 0.00 0.00 0.00; O 0.69 -0.48 0.52; O 0.28 1.63 -0.96; Ga 1.22 0.97 1.64; O -2.20 -0.58 -0.16; Ga 1.71 -1.20 -1.14; O 0.09 -1.71 -2.21; Ga -2.52 1.25 -0.45; Ga -1.62 -1.77 -1.55; O -1.70 2.44 0.62; O -1.06 -2.89 0.55; O 2.01 0.10 -2.49; O 1.26 2.74 1.18; Ga 1.69 1.89 -2.06; Ga -2.34 -1.81 1.45; Ga -0.08 3.30 -0.19; O 3.30 -0.43 -0.12; Ga 0.72 -3.06 1.17; O 0.18 1.02 3.23; O 1.72 -2.95 -0.39", "imaginary_wavenumber_cm⁻¹": 336}, "end": {"hydrogen_is": "a hydroxyl", "hydrogen": [{"nearest_O_Å": 0.982, "next_O_Å": 1.92, "between_those_O_Å": 2.89, "nearest_O's_metals": "Ga at 2.03 Å (5 O), Ga at 2.10 Å (5 O), Ga at 2.21 Å (5 O)", "Bader_charge_e": 0.6}]}, "end_over_the_start_eV": {"r²SCAN": 0.38, "HSE06": 0.39, "DD-PBE0": 0.4, "HISS": 0.41, "HSE06, relaxed": 0.39}, "barrier_eV": {"r²SCAN": 0.6, "HSE06": 0.58, "DD-PBE0": 0.56, "HISS": 0.52, "HSE06, relaxed": 0.58}, "barrier's_range_across_methods": {"eV": 0.08, "percent_of_their_mean": 15}, "zero-point_change_eV": -0.01, "rates": {"100 °C": {"prefactor_THz": 18.0, "log10_of_the_rate_per_second": {"r²SCAN": 5.1, "HSE06": 5.5, "DD-PBE0": 5.7, "HISS": 6.2, "HSE06, relaxed": 5.5}, "range_in_decades": 1.1, "H's_rate_over_D's": 1.4}, "250 °C": {"prefactor_THz": 18.0, "log10_of_the_rate_per_second": {"r²SCAN": 7.4, "HSE06": 7.7, "DD-PBE0": 7.8, "HISS": 8.2, "HSE06, relaxed": 7.7}, "range_in_decades": 0.8, "H's_rate_over_D's": 1.4}, "400 °C": {"prefactor_THz": 17.0, "log10_of_the_rate_per_second": {"r²SCAN": 8.7, "HSE06": 8.9, "DD-PBE0": 9.0, "HISS": 9.3, "HSE06, relaxed": 8.9}, "range_in_decades": 0.6, "H's_rate_over_D's": 1.4}}}, {"hop": "the proton moves to another O", "saddles_on_the_way": 3, "H_moves_Å": [4.12], "film's_change": {"furthest_move": "Ga by 0.97 Å", "move_over_0.5_Å": "3 Ga and 2 O", "bonds_broken": "3 Ga–O", "bonds_made": "3 Ga–O"}, "saddle": {"its_unstable_mode_moves_most": "H", "hydrogen": [{"nearest_O_Å": 1.125, "next_O_Å": 1.28, "between_those_O_Å": 2.4, "nearest_O's_metals": "Ga at 1.95 Å (4 O), Ga at 2.13 Å (5 O), Ga at 2.30 Å (5 O)", "Bader_charge_e": 0.61}], "atoms_within_3.5_Å_of_the_moving_H_xyz": "H 0.00 0.00 0.00; O -1.10 -0.14 0.16; O 1.24 0.27 -0.18; Ga -0.80 -0.86 -1.83; Ga -1.03 1.47 1.25; Ga 1.74 -0.03 1.57; O 0.50 1.13 2.34; O -0.56 -2.47 -0.92; O 0.96 -1.73 1.87; O -0.25 0.63 -2.76; Ga -1.44 -2.35 0.72; Ga 2.27 1.25 -1.31; O -2.06 2.12 -1.30; O -0.94 3.23 0.75; Ga -0.59 2.45 -2.40", "imaginary_wavenumber_cm⁻¹": 171}, "end": {"hydrogen_is": "a hydroxyl", "hydrogen": [{"nearest_O_Å": 0.976, "next_O_Å": 1.84, "between_those_O_Å": 2.78, "nearest_O's_metals": "Ga at 1.85 Å (5 O), Ga at 2.03 Å (5 O)", "Bader_charge_e": 0.6}]}, "end_over_the_start_eV": {"r²SCAN": 0.24, "HSE06": 0.18, "DD-PBE0": 0.14, "HISS": 0.09, "HSE06, relaxed": 0.18}, "barrier_eV": {"r²SCAN": 1.01, "HSE06": 0.97, "DD-PBE0": 0.95, "HISS": 0.93, "HSE06, relaxed": 0.96}, "barrier's_range_across_methods": {"eV": 0.08, "percent_of_their_mean": 8}, "zero-point_change_eV": -0.07, "rates": {"100 °C": {"prefactor_THz": 75.0, "log10_of_the_rate_per_second": {"r²SCAN": 0.3, "HSE06": 0.8, "DD-PBE0": 1.0, "HISS": 1.4, "HSE06, relaxed": 0.9}, "range_in_decades": 1.1, "H's_rate_over_D's": 2.4}, "250 °C": {"prefactor_THz": 40.0, "log10_of_the_rate_per_second": {"r²SCAN": 3.9, "HSE06": 4.3, "DD-PBE0": 4.4, "HISS": 4.7, "HSE06, relaxed": 4.3}, "range_in_decades": 0.8, "H's_rate_over_D's": 1.9}, "400 °C": {"prefactor_THz": 27.0, "log10_of_the_rate_per_second": {"r²SCAN": 5.9, "HSE06": 6.2, "DD-PBE0": 6.3, "HISS": 6.5, "HSE06, relaxed": 6.2}, "range_in_decades": 0.6, "H's_rate_over_D's": 1.7}}}, {"hop": "the proton moves to another O", "saddles_on_the_way": 2, "H_moves_Å": [3.64], "film's_change": {"furthest_move": "O by 0.51 Å", "move_over_0.5_Å": "1 O", "bonds_made": "2 Ga–O"}, "saddle": {"its_unstable_mode_moves_most": "H", "hydrogen": [{"nearest_O_Å": 1.008, "next_O_Å": 1.54, "between_those_O_Å": 2.37, "nearest_O's_metals": "Ga at 1.86 Å (4 O), Ga at 1.93 Å (4 O)", "Bader_charge_e": 0.62}], "atoms_within_3.5_Å_of_the_moving_H_xyz": "H 0.00 0.00 0.00; O -0.08 0.17 0.99; O -0.91 -0.63 -1.08; Ga -1.76 1.01 -0.66; Ga -0.40 -1.70 1.35; O -0.17 1.89 -1.64; Ga 0.23 -0.53 -2.48; Ga 0.65 1.63 1.87; O 2.05 -0.23 -2.13; O 1.74 -2.69 -0.39; O -3.23 0.05 0.21; O -2.18 2.33 0.58; O 1.18 -1.94 2.34; O 2.35 0.89 2.13; O -0.80 -3.19 0.35; O 0.59 3.19 0.67; Ga 1.35 2.87 -1.19", "imaginary_wavenumber_cm⁻¹": 94}, "end": {"hydrogen_is": "a hydroxyl", "hydrogen": [{"nearest_O_Å": 0.968, "next_O_Å": 2.24, "between_those_O_Å": 2.39, "nearest_O's_metals": "Ga at 1.86 Å (5 O), Ga at 2.09 Å (5 O), Ga at 2.20 Å (6 O)", "Bader_charge_e": 0.58}]}, "end_over_the_start_eV": {"r²SCAN": 0.81, "HSE06": 0.82, "DD-PBE0": 0.83, "HISS": 0.85, "HSE06, relaxed": 0.82}, "barrier_eV": {"r²SCAN": 1.04, "HSE06": 0.98, "DD-PBE0": 0.95, "HISS": 0.9, "HSE06, relaxed": 0.98}, "barrier's_range_across_methods": {"eV": 0.14, "percent_of_their_mean": 14}, "zero-point_change_eV": -0.01, "rates": {"100 °C": {"prefactor_THz": 4.9, "log10_of_the_rate_per_second": {"r²SCAN": -1.4, "HSE06": -0.5, "DD-PBE0": -0.2, "HISS": 0.5, "HSE06, relaxed": -0.5}, "range_in_decades": 1.8, "H's_rate_over_D's": 1.4}, "250 °C": {"prefactor_THz": 4.3, "log10_of_the_rate_per_second": {"r²SCAN": 2.6, "HSE06": 3.2, "DD-PBE0": 3.4, "HISS": 3.9, "HSE06, relaxed": 3.2}, "range_in_decades": 1.3, "H's_rate_over_D's": 1.3}, "400 °C": {"prefactor_THz": 3.9, "log10_of_the_rate_per_second": {"r²SCAN": 4.8, "HSE06": 5.3, "DD-PBE0": 5.4, "HISS": 5.8, "HSE06, relaxed": 5.3}, "range_in_decades": 1.0, "H's_rate_over_D's": 1.3}}}]}, {"charge": "−1", "start": {"hydrogen_is": "H on metal", "hydrogen": [{"nearest_O_Å": 2.375, "its_metals": "Ga at 1.52 Å (3 O)", "Bader_charge_e": -0.35}]}, "search": "43 relaxations at neighbouring places, 27 NEBs and 37 saddles", "hops": [{"hop": "H moves among the metals", "saddles_on_the_way": 1, "at_the_highest": "a rearrangement on the way", "H_moves_Å": [1.66], "film's_change": {"furthest_move": "Ga by 1.45 Å", "move_over_0.5_Å": "2 Ga and 4 O", "bonds_broken": "2 Ga–O", "bonds_made": "2 Ga–O"}, "saddle": {"its_unstable_mode_moves_most": "Ga", "hydrogen": [{"nearest_O_Å": 2.326, "its_metals": "Ga at 1.71 Å (3 O), Ga at 1.97 Å (5 O)", "Bader_charge_e": -0.51}], "atoms_within_3.5_Å_of_the_moving_H_xyz": "H 0.00 0.00 0.00; Ga 0.46 0.69 1.50; Ga -0.16 1.57 -1.18; O 0.20 2.25 0.57; O 1.41 -0.83 1.85; O -0.22 0.31 -2.58; O -2.11 1.54 -0.68; Ga -0.52 -1.49 -2.20; O 0.64 -2.51 -1.27; O -2.21 -1.34 -1.30; Ga 2.55 -1.47 0.53; O 1.81 1.97 -1.35; O 2.62 -0.86 -1.20; O -0.65 0.77 2.98; O -0.65 -2.47 1.89; Ga 0.07 -3.36 0.34; Ga -3.04 0.29 -1.67", "imaginary_wavenumber_cm⁻¹": 91}, "end": {"hydrogen_is": "H on metal", "hydrogen": [{"nearest_O_Å": 2.365, "its_metals": "Ga at 1.66 Å (5 O), Ga at 2.01 Å (4 O)", "Bader_charge_e": -0.49}]}, "end_over_the_start_eV": {"r²SCAN": 0.43, "HSE06": 0.41, "DD-PBE0": 0.43, "HISS": 0.54, "HSE06, relaxed": 0.42}, "barrier_eV": {"r²SCAN": 0.78, "HSE06": 0.75, "DD-PBE0": 0.76, "HISS": 0.82, "HSE06, relaxed": 0.76}, "barrier's_range_across_methods": {"eV": 0.06, "percent_of_their_mean": 8}, "zero-point_change_eV": -0.01, "rates": {"100 °C": {"prefactor_THz": 8.6, "log10_of_the_rate_per_second": {"r²SCAN": 2.4, "HSE06": 2.7, "DD-PBE0": 2.7, "HISS": 1.9, "HSE06, relaxed": 2.7}, "range_in_decades": 0.8, "H's_rate_over_D's": 1.3}, "250 °C": {"prefactor_THz": 7.9, "log10_of_the_rate_per_second": {"r²SCAN": 5.4, "HSE06": 5.6, "DD-PBE0": 5.6, "HISS": 5.0, "HSE06, relaxed": 5.6}, "range_in_decades": 0.6, "H's_rate_over_D's": 1.2}, "400 °C": {"prefactor_THz": 7.4, "log10_of_the_rate_per_second": {"r²SCAN": 7.1, "HSE06": 7.2, "DD-PBE0": 7.2, "HISS": 6.8, "HSE06, relaxed": 7.2}, "range_in_decades": 0.5, "H's_rate_over_D's": 1.1}}}, {"hop": "H moves among the metals", "saddles_on_the_way": 2, "at_the_highest": "a rearrangement on the way", "H_moves_Å": [1.98], "film's_change": {"furthest_move": "Ga by 1.62 Å", "move_over_0.5_Å": "3 Ga and 5 O", "bonds_broken": "3 Ga–O", "bonds_made": "3 Ga–O"}, "saddle": {"its_unstable_mode_moves_most": "Ga", "hydrogen": [{"nearest_O_Å": 2.333, "its_metals": "Ga at 1.77 Å (4 O), Ga at 1.80 Å (4 O)", "Bader_charge_e": -0.5}], "atoms_within_3.5_Å_of_the_moving_H_xyz": "H 0.00 0.00 0.00; Ga 1.63 0.28 0.62; Ga -1.39 1.13 -0.17; O 1.59 1.50 -0.82; O 0.62 0.00 2.26; O -2.23 -0.22 0.82; O -0.94 0.99 -2.01; O -0.65 2.39 1.07; O 2.25 -1.43 0.42; Ga -1.31 -0.39 2.42; Ga 0.97 1.09 -2.60; Ga 0.89 3.08 -0.05; O 0.38 -3.18 0.65; O -1.10 -1.93 -2.50; Ga 0.30 2.01 2.80; Ga -1.93 -0.31 -2.87", "imaginary_wavenumber_cm⁻¹": 53}, "end": {"hydrogen_is": "H on metal", "hydrogen": [{"nearest_O_Å": 2.274, "its_metals": "Ga at 1.56 Å (3 O)", "Bader_charge_e": -0.4}]}, "end_over_the_start_eV": {"r²SCAN": 1.12, "HSE06": 1.08, "DD-PBE0": 1.09, "HISS": 1.15, "HSE06, relaxed": 1.08}, "barrier_eV": {"r²SCAN": 1.35, "HSE06": 1.37, "DD-PBE0": 1.42, "HISS": 1.61}, "barrier's_range_across_methods": {"eV": 0.26, "percent_of_their_mean": 18}, "zero-point_change_eV": -0.04, "other_saddles_that_slow_it": [{"over_r²SCAN's_highest_eV": {"r²SCAN": -0.06, "HSE06": -0.05, "DD-PBE0": -0.05, "HISS": -0.05}, "imaginary_wavenumber_cm⁻¹": 91, "zero-point_change_eV": -0.05, "prefactor_THz": {"100 °C": 16.0, "250 °C": 11.0, "400 °C": 9.7}}], "rates": {"100 °C": {"prefactor_THz": 36.0, "log10_of_the_rate_per_second": {"r²SCAN": -4.7, "HSE06": -5.1, "DD-PBE0": -5.8, "HISS": -8.3}, "range_in_decades": 3.5, "H's_rate_over_D's": 1.1}, "250 °C": {"prefactor_THz": 29.0, "log10_of_the_rate_per_second": {"r²SCAN": 0.3, "HSE06": 0.1, "DD-PBE0": -0.5, "HISS": -2.3}, "range_in_decades": 2.5, "H's_rate_over_D's": 1.1}, "400 °C": {"prefactor_THz": 26.0, "log10_of_the_rate_per_second": {"r²SCAN": 3.1, "HSE06": 2.9, "DD-PBE0": 2.5, "HISS": 1.1}, "range_in_decades": 2.0, "H's_rate_over_D's": 1.1}}, "notes": ["At the saddle, relaxing in HSE06 led to another structure, with a move of 0.6 Å, so that has no value.", "Its rates, and H's over D's (in r²SCAN), count the other saddle given too, while the barrier and the prefactor beside them are those of r²SCAN's highest alone. A height over it is from single points at both saddles, as the search left them, with spin tested only at a narrow gap."]}]}], "note_on_the_runs": "A run of rough relaxations has up to four, with the time of all and the steps of the longest.", "run_times": ["rough r²SCAN relaxations of a search, in our DFT code, 16 runs (181 atoms): 152 to 500 s each on 8 vCPUs (AMD EPYC).", "rough r²SCAN bands, with their saddles and descents, in our DFT code, 60 runs (181 atoms): 127 to 2,555 s each on 8 vCPUs (AMD EPYC).", "r²SCAN saddle search and single point, in our DFT code, 5 runs (181 atoms): 289 to 371 s each on 8 vCPUs (AMD EPYC).", "single points in HSE06, DD-PBE0, HISS, with the search for lower states, in our DFT code, 10 runs (181 atoms): 37 to 60 s each on one H200.", "HSE06 saddle search and single point, in our DFT code, 5 runs (181 atoms): 26 to 51 s each on one H200.", "r²SCAN relaxation and single point, in our DFT code, 5 runs (181 atoms): 206 to 285 s each on 8 vCPUs (AMD EPYC).", "HSE06 relaxation and single point, in our DFT code, 5 runs (181 atoms): 23 to 27 s each on one H200.", "the whole cell's rough r²SCAN force constants, by finite differences, in our DFT code, 7 runs (181 atoms): 172 to 226 s each on one H200.", "the whole cell's rough r²SCAN force constants, by finite differences, in our DFT code (181 atoms): 210 s on one H100.", "single points in r²SCAN, HSE06, DD-PBE0, HISS, with the search for lower states, in our DFT code, 2 runs (181 atoms): 42 to 53 s each on one H100."]}